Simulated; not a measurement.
{"formula": "Ca2Mn(PO4)2·2H2O", "space_group": "P-1", "property": "electric field gradients and quadrupole couplings", "method": {"name": "r²SCAN+U (U = 1.7 eV on Mn)", "program": "dft", "known_error": "In our tests on 74 crystals, none a known magnet or with a U, 83 quadrupole couplings lay typically 10% from the measured ones, but small ones can be far off, and in four salts with nearly degenerate d orbitals Fe's Mössbauer splittings were mostly 1.6 to 3 times too large."}, "notes": ["The gradients are for atoms at rest. Vzz is the tensor's principal value of largest size. A coupling is the size of eQVzz/h, for the isotope's tabulated quadrupole moment Q (Stone, IAEA, INDC(NDS)-0833, 2021). A site's number counts its element's sites in the structure's order.", "The gradients are those of the magnetic state, whose order, uneven filling of the orbitals or slight distortion can give a site a gradient or an asymmetry that the structure's symmetry forbids. Where it makes a site's atoms differ, the largest is given. An NQR line leaves out the hyperfine field of that order, which would split it.", "Our tests had no ²H. Where water or a CH₃, NH₃ or NH₄ group turns, a measured coupling is an average, and can be far smaller.", "The remaining notes are on the crystal's structure and ground state.", "In our tests on oxides of divalent Mn or Ni, the gap in r²SCAN with a U was mostly too narrow, by up to 1.8 eV.", "r²SCAN+U can choose the wrong magnetic order, or give one to a crystal that really has none."], "caution": "Some of these results are doubtful; see the notes after them.", "values": {"sites": {"Ca": {"Vzz_1e21_V_per_m2": 1.74, "asymmetry": 0.42, "isotope": "43Ca", "quadrupole_coupling_size_MHz": 1.71, "highest_NQR_line_MHz": 0.36}, "Mn": {"Vzz_1e21_V_per_m2": -2.57, "asymmetry": 0.96, "Vzz_axis": "towards a neighbouring O", "isotope": "55Mn", "quadrupole_coupling_size_MHz": 20.5, "highest_NQR_line_MHz": 5.46}, "H1": {"Vzz_1e21_V_per_m2": 3.04, "asymmetry": 0.14, "isotope": "2H", "quadrupole_coupling_size_MHz": 0.21, "highest_NQR_line_MHz": 0.164}, "H2": {"Vzz_1e21_V_per_m2": 2.68, "asymmetry": 0.13, "isotope": "2H", "quadrupole_coupling_size_MHz": 0.185, "highest_NQR_line_MHz": 0.145}, "P": {"Vzz_1e21_V_per_m2": -1.69, "asymmetry": 0.64}, "O1": {"Vzz_1e21_V_per_m2": -12.3, "asymmetry": 0.69, "isotope": "17O", "quadrupole_coupling_size_MHz": 7.62, "highest_NQR_line_MHz": 2.12}, "O2": {"Vzz_1e21_V_per_m2": 8.22, "asymmetry": 0.09, "isotope": "17O", "quadrupole_coupling_size_MHz": 5.09, "highest_NQR_line_MHz": 1.52}, "O3": {"Vzz_1e21_V_per_m2": 8.19, "asymmetry": 0.26, "isotope": "17O", "quadrupole_coupling_size_MHz": 5.07, "highest_NQR_line_MHz": 1.5}, "O4": {"Vzz_1e21_V_per_m2": 8.53, "asymmetry": 0.51, "isotope": "17O", "quadrupole_coupling_size_MHz": 5.28, "highest_NQR_line_MHz": 1.52}, "O5": {"Vzz_1e21_V_per_m2": 8.43, "asymmetry": 0.24, "isotope": "17O", "quadrupole_coupling_size_MHz": 5.22, "highest_NQR_line_MHz": 1.55}}}, "structure": {"cell": {"a": 5.506, "b": 5.793, "c": 6.558, "alpha": 90.2, "beta": 102.48, "gamma": 108.78}, "sites": [["Ca", "2i", 0.3354, 0.602, 0.2327], ["Mn", "1a", 0, 0, 0], ["H", "2i", 0.0801, 0.282, 0.6569], ["H", "2i", 0.1901, 0.929, 0.4361], ["P", "2i", 0.3514, 0.7529, 0.7672], ["O", "2i", 0.0684, 0.8426, 0.302], ["O", "2i", 0.1207, 0.6922, 0.8814], ["O", "2i", 0.3033, 0.5434, 0.5997], ["O", "2i", 0.3851, 0.9967, 0.6721], ["O", "2i", 0.3974, 0.2472, 0.0686]], "relaxed_in": "r²SCAN+U (U = 1.7 eV on Mn)", "starting_structure": "a calculated one from the Materials Project"}, "ground_state": {"method": "r²SCAN+U", "program": "dft", "energy_above_hull_meV_per_atom": 0, "magnetic_order": "antiferromagnetic"}, "notes_on_the_results": {"notes": ["By Löwdin's projections, Mn's d orbitals hold 5.19 electrons, and dxy + dx²−y² − (dxz + dyz)/2 − dz² is −0.01, with z along the axis of Vzz. These counts move charge from anions to cations, so they compare only between sites with like neighbours, and to about 0.03 electron. A positive imbalance makes Vzz more positive, but uneven p orbitals, which aren't counted, often outweigh it.", "Where the asymmetry is near 1, Vzz's sign and axis say little."]}, "run_times": {"this_property": ["r²SCAN+U single point with electric field gradients (38 atoms, 120 k-points, spin-polarised): 60 s on 16 vCPUs (AMD EPYC).", "r²SCAN+U single point (38 atoms, 120 k-points, spin-polarised): 80 s on 16 vCPUs (AMD EPYC).", "Together these used 37 vCPU-minutes."]}}